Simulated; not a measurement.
{"formula": "RbN3", "space_group": "I4/mcm", "property": "band gap under pressure", "method": {"name": "r²SCAN, from cells of slightly less and more volume with the shape and atoms relaxed, at 0 K", "program": "dft", "known_error": "In our tests of r²SCAN on nine mostly stiff crystals without moments, the gap's dE/d ln V was on average 1.0 eV from the measured one and its dE/dP 7 meV per GPa, though a soft crystal's error per GPa can be many times that."}, "notes": ["The remaining notes are on the crystal's structure and ground state.", "r²SCAN makes azides too stable beside N₂. So an azide can seem stable though the real one would release energy by giving off N₂.", "The gap in r²SCAN is typically 20 to 30% too narrow, by our tests."], "values": {"gap_slope_with_pressure_meV_per_GPa": 66.8, "gap_slope_with_log_volume_eV": -1.4, "least_direct_gap_slope_with_log_volume_eV": -1.4, "hydrostatic_bulk_modulus_GPa": 21.0}, "measured": ["Measured: bulk modulus 24 GPa."], "structure": {"cell": {"a": 6.314, "c": 7.481}, "sites": [["Rb", "4a", 0, 0, 0.25], ["N", "4d", 0, 0.5, 0], ["N", "8h", 0.1318, 0.6318, 0]], "relaxed_in": "r²SCAN", "starting_structure": "a measured one from the Crystallography Open Database"}, "ground_state": {"method": "r²SCAN", "program": "dft", "energy_above_hull_meV_per_atom": 0, "band_gap_eV": 4.7, "magnetic_order": "none"}, "notes_on_the_results": {"notes": ["With 2% less and more volume (steps of 0.02 in ln V), and the shape and atoms relaxed, the pressure changes by +0.44 and −0.40 GPa, which is a bulk modulus of 21.0 GPa. Each 1% of volume changes a by 0.27% and c by 0.46%.", "The r²SCAN gap changes by +28 meV when squeezed and by −28 meV when stretched, so dE/d ln V is −1.40 eV and dE/dP is 66.8 meV per GPa.", "The gap stays direct, so the least direct gap has nearly the same slope."]}, "run_times": {"this_property": ["r²SCAN relaxation in a fixed cell, 5 runs (8 atoms, 7×7×7 k-mesh): from 7 s (1 step) to 22 s (4 steps) on 4 vCPUs (AMD EPYC), summing to 65 s.", "r²SCAN single point with band energies, 3 runs (8 atoms, 75 k-points, bands at 38 k-points): 5 to 6 s each on 4 vCPUs (AMD EPYC), summing to 17 s.", "Together these used 5.5 vCPU-minutes."]}}